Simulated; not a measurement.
{"formula": "Tl3MoBr7", "space_group": "Cm", "property": "relaxed structure and formation energy", "method": {"name": "r²SCAN+U+rVV10 (U = 2.7 eV on Mo)", "program": "our DFT code", "known_error": "On oxides and halides with a U in our tests, it missed measured formation enthalpies by 0.03 eV per atom and volumes by 2% on average. Its competing phases and elements may have used any of our builds. Put on one zero, their energies agreed within 0.13 meV per atom in nine of ten, but about one magnetic run in fifty ended in another state."}, "notes": ["A learned potential took the relaxation's first steps, and DFT finished it. No distortion of lower symmetry was looked for, except any that an order of spins or orbitals brings, so the crystal may be unstable against one.", "The values with spin–orbit coupling rest on a further run, with no atom moved and the spins started along c. All the others leave it out. In our tests on six compounds, our DFT code and VASP differed by 0.01 eV per atom on average in the coupling's effect on the formation energy.", "The hull is built from a list of measured and predicted phases of these elements, in the same method. Most of those were relaxed by a learned potential and then loosely by DFT, which in a few left the potential's cell as it was.", "The energies of the metals with a U, and of O₂, F₂ and Cl₂, each have a shift that is fitted to measured formation enthalpies.", "A label such as Tl1 counts that element's sites, in the structure's order.", "The formation energy is relative to hcp Tl, Mo's fitted energy and solid Br₂.", "Our list of phases has no other structure of this formula, so none was compared.", "Its gap is called direct or indirect in the zone of the magnetic cell, which is twice as large as the crystal's primitive cell and folds its bands.", "r²SCAN+U+rVV10 can choose the wrong magnetic order, or give one to a crystal that really has none."], "caution": "Some of these results are doubtful; see the notes after them.", "values": {"formation_energy_eV_per_atom": -0.822, "energy_above_hull_meV_per_atom": 52, "band_gap_eV": 0.06, "gap_is_direct": false, "least_direct_gap_eV": 0.23, "density_g_per_cm3": 6.1, "volume_Å3_per_atom": 31.39, "magnetic_order": "antiferromagnetic", "kind_of_order_is_decided_in_this_method": false, "net_moment_μB_per_formula_unit": 0.0, "formation_energy_with_spin_orbit_eV_per_atom": -0.777, "band_gap_with_spin_orbit_eV": 0.0, "dimensions_of_bonding": 3, "is_polar": true, "nearest_neighbours_Å": {"Mo–Br": 2.61, "Tl–Br": 2.89}, "neighbours": {"Tl1": "10 Br at 3.32 to 3.94 Å [2 more Br at 4.13 Å]", "Tl2": "5 Br at 2.89 to 3.15 Å [2 more Br at 3.58 to 3.59 Å]", "Mo": "6 Br (3 at 2.61 and 3 at 2.62 Å) [MoBr₆ octahedron]", "Br1 and Br2": "1 Mo at 2.61 to 2.62 Å and 3 Tl at 3.14 to 3.32 Å", "Br3": "4 Tl (2 at 2.89, 1 at 3.48 and 1 at 3.73 Å, the nearest two 179° apart)", "Br4": "1 Mo at 2.61 Å and 3 Tl (1 at 3.07, 1 at 3.58 and 1 at 3.87 Å)", "Br5": "1 Mo at 2.62 Å and 4 Tl (1 at 3.08 and 3 at 3.59 to 3.94 Å)"}, "lowest_mixture_of_other_formulas": [{"formula": "Tl2Br3", "space_group": "C2/c", "share_of_atoms": 0.455, "formation_energy_eV_per_atom": -0.826, "structure_is_from": "the Materials Project"}, {"formula": "MoBr3", "space_group": "R-3", "share_of_atoms": 0.364, "formation_energy_eV_per_atom": -0.895, "structure_is_by_analogy": true}, {"formula": "TlBr", "space_group": "Pm-3m", "share_of_atoms": 0.182, "formation_energy_eV_per_atom": -0.954, "structure_is_from": "the Materials Project"}], "energy_above_that_mixture_meV_per_atom": 52}, "structure": {"cell": {"a": 9.257, "b": 10.574, "c": 7.208, "beta": 101.78}, "sites": [["Tl", "2a", 0, 0, 0], ["Tl", "4b", -0.0053, 0.2731, 0.5132], ["Mo", "2a", 0.4949, 0, 0.0147], ["Br", "2a", 0.3348, 0, 0.2749], ["Br", "2a", 0.6545, 0, 0.7543], ["Br", "2a", 0.994, 0, 0.5161], ["Br", "4b", 0.1631, 0.3222, 0.1956], ["Br", "4b", 0.3259, 0.1774, 0.8331]], "relaxed_in": "r²SCAN+U+rVV10 (U = 2.7 eV on Mo)", "before_relaxation": {"source": "a calculated one from the Alexandria database", "space_group": "Cm", "cell": {"a": 11.324, "b": 9.943, "c": 8.278, "beta": 117.76}, "sites": [["Tl", "2a", 0, 0, 0], ["Tl", "4b", 0.0061, 0.2909, 0.5369], ["Mo", "2a", 0.4977, 0, 0.0292], ["Br", "2a", 0.3385, 0, 0.1692], ["Br", "2a", 0.6603, 0, 0.8911], ["Br", "2a", 0.9847, 0, 0.621], ["Br", "4b", 0.1358, 0.3137, 0.2506], ["Br", "4b", 0.3587, 0.1829, 0.7992]]}}, "notes_on_the_results": {"notes": ["The crystal's relaxation moved far from the starting structure.", "Through its 10 Br, Tl1 shares a face with 1 Mo, edges with 4 Tl and 2 Mo, and corners with 12 Tl and 1 Mo. Through its 5 Br, Tl2 shares edges with 3 Tl and 2 Mo, and corners with 4 Tl (Tl–Br–Tl 126 to 179°). Through its 6 Br, Mo shares a face with 1 Tl, edges with 6 Tl, and a corner with 1 Tl.", "The magnetic order is undecided, since the lowest states are too close to rank with confidence.", "Occupations of the d shells' natural orbitals, out of 1 for each spin, with U = 2.7 eV on Mo: Mo, majority 0.99, 0.97, 0.96, 0.40 × 2 and minority 0.31, 0.30, 0.11, 0.10 × 2.", "The electrons with a U may settle in several states, and this is the lowest that a search found in this cell.", "With spin–orbit coupling any gap is at most 0.05 eV.", "The gap in r²SCAN+U+rVV10 may be too narrow, but a U on Mo or W can also open a gap in a crystal that is really a metal."]}, "run_times": {"relaxation_and_ground_state": ["The learned potential PET-MAD, first guess at the structure, which DFT may not use (11 atoms): 18 s on 4 vCPUs (AMD EPYC).", "Our DFT code, r²SCAN+U+rVV10 single point, 7 runs (11 atoms): from 37 s (60 k-points, light settings) to 87 s (24 k-points, spin-polarised) on 4 vCPUs (Intel Xeon), summing to 6.5 min.", "Our DFT code, r²SCAN+U+rVV10 single point, 19 runs (spin-polarised, light settings): from 8 s (11 atoms, 60 k-points) to 56 s (44 atoms, 16 k-points) on 16 vCPUs, summing to 7.1 min.", "Our DFT code, r²SCAN+U+rVV10 search for the lowest filling of the orbitals, 2 runs (spin-polarised, light settings): 55 s (22 atoms, 4 k-points) and 2.8 min (11 atoms, 9 k-points) on 4 vCPUs (Intel Xeon).", "Our DFT code, r²SCAN+U+rVV10 relaxation, 5 runs (spin-polarised): from 49 s (11 atoms, 270 k-points, 2 steps) to 3.3 min (11 atoms, 120 k-points, 9 steps) on 16 vCPUs (Intel Xeon), summing to 7.8 min.", "Our DFT code, r²SCAN+U+rVV10 single point with band energies, 3 runs (22 atoms, spin-polarised): from 26 s (40 k-points, bands at 13 k-points) to 2.8 min (144 k-points, bands at 52 k-points) on 16 vCPUs, summing to 5.5 min.", "Our DFT code, r²SCAN+U+rVV10+SOC single point with band energies (22 atoms, 40 k-points, bands at 13 k-points): 94 s on 16 vCPUs (Intel Xeon).", "Together these used 6.6 vCPU-hours."]}}